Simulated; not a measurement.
{"formula": "CsTlHI3", "space_group": "Cmcm", "property": "electric field gradients and quadrupole couplings", "method": {"name": "r²SCAN+rVV10", "program": "dft", "known_error": "In our tests on 74 crystals, 83 quadrupole couplings of various elements lay typically 10% from the measured ones, and within 25% four times in five, though small ones can be far off."}, "notes": ["The gradients are for atoms at rest. Vzz is the tensor's principal value of largest size. A coupling is the size of eQVzz/h, for the isotope's tabulated quadrupole moment Q (Stone, IAEA, INDC(NDS)-0833, 2021). A site's number counts its element's sites in the structure's order.", "Spin–orbit coupling is left out, which can move the gradients at and beside Tl and I. In our tests it moved some heavy elements' by next to nothing, and Bi's in Bi₂Se₃ by over half.", "We haven't compared a gradient at Tl with measurement, so the known error doesn't cover it.", "Our tests had no ²H.", "The remaining notes are on the crystal's structure and ground state.", "Without spin–orbit coupling, the gap in r²SCAN+rVV10 of a halide of Tl or Pb is typically about 10% too narrow.", "With spin–orbit coupling a gap in r²SCAN+rVV10 is usually too narrow, so it needn't be nearer the real one than the gap without."], "values": {"sites": {"Cs": {"Vzz_1e21_V_per_m2": 4.46, "asymmetry": 0.6, "isotope": "133Cs", "quadrupole_coupling_size_MHz": 0.37, "highest_NQR_line_MHz": 0.076}, "Tl": {"Vzz_1e21_V_per_m2": -19.4, "asymmetry": 0.18}, "H": {"Vzz_1e21_V_per_m2": 0.38, "asymmetry": 0.06, "isotope": "2H", "quadrupole_coupling_size_MHz": 0.026, "highest_NQR_line_MHz": 0.02}, "I1": {"Vzz_1e21_V_per_m2": -8.16, "asymmetry": 0.65, "Vzz_axis": "along a", "isotope": "127I", "quadrupole_coupling_size_MHz": 136, "highest_NQR_line_MHz": 38.0}, "I2": {"Vzz_1e21_V_per_m2": 40.3, "asymmetry": 0.12, "Vzz_axis": "along c (towards a neighbouring H)", "isotope": "127I", "quadrupole_coupling_size_MHz": 670, "highest_NQR_line_MHz": 200}}}, "structure": {"cell": {"a": 5.358, "b": 17.228, "c": 11.272}, "sites": [["Cs", "4c", 0, 0.2526, 0.25], ["Tl", "4a", 0, 0, 0], ["H", "4c", 0, 0.6251, 0.25], ["I", "4c", 0, 0.8984, 0.25], ["I", "8f", 0, 0.3712, 0.5794]], "relaxed_in": "r²SCAN+rVV10", "starting_structure": "a calculated one from the Alexandria database"}, "ground_state": {"method": "r²SCAN+rVV10", "program": "dft", "energy_above_hull_meV_per_atom": 80, "magnetic_order": "none"}, "notes_on_the_results": {"notes": ["By Löwdin's projections, I1's p orbital along the axis of Vzz holds 1.84 electrons, and the two across it 1.76 each on average; I2's p orbital along the axis of Vzz holds 1.51 electrons, and the two across it 1.84 each on average. These counts move charge from anions to cations, so they compare only between sites with like neighbours, and to about 0.03 electron. In our tests such counts followed large changes of a gradient, but not always those of about 10%."]}, "run_times": {"this_property": ["r²SCAN+rVV10 single point with electric field gradients (12 atoms, 96 k-points): 50 s on 4 vCPUs (Intel Xeon).", "r²SCAN+rVV10 single point (12 atoms, 96 k-points): 67 s on 4 vCPUs (Intel Xeon).", "Together these used 7.8 vCPU-minutes."]}}